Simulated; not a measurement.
{"formula": "La3Ni3Si2", "space_group": "Pnma", "property": "Bader charges", "method": {"name": "r²SCAN, with Bader's analysis of the density", "program": "our DFT code", "known_error": "In our tests on over 100 crystals, our DFT code's and VASP's mean charges of an element differed by 0.01 e in the median, and by about 0.3 e at most, in perchlorates, where our DFT code's match a calculation with all the electrons."}, "notes": ["Sites are numbered by element in the order of the structure's list, and are given only where an element's atoms differ by 0.05 e or more.", "A Bader charge is not an oxidation state: in a salt it's usually smaller, and in an alloy it also counts how the atoms share the space.", "Our own script averages the atoms' charges, and gives any maximum of the density on a bond between two like atoms of a non-metal or metalloid to those atoms.", "Electrons between the atoms, as in an electride, count as an atom's unless the density has a maximum there."], "values": {"mean_charges_e": {"La": 1.23, "Ni": -0.94, "Si": -0.45}, "charges_of_unlike_sites_e": {"La1": 1.15, "La2": 1.28, "Ni1": -1.17, "Ni2": -0.82}, "mean_basin_volumes_Å3": {"La": 23.4, "Ni": 18.2, "Si": 18.7}}, "structure": {"cell": {"a": 7.502, "b": 13.884, "c": 6.234}, "sites": [["La", "4c", 0.1075, 0.25, 0.1175], ["La", "8d", 0.0249, 0.6063, 0.3623], ["Ni", "4c", 0.2715, 0.25, 0.5408], ["Ni", "8d", 0.1193, 0.0401, 0.11], ["Si", "8d", 0.1787, 0.5845, 0.8682]], "relaxed_in": "r²SCAN", "starting_structure": "a calculated one from the Alexandria database"}, "ground_state": {"method": "r²SCAN", "program": "our DFT code", "energy_above_hull_meV_per_atom": 0, "magnetic_order": "none"}, "run_times": {"this_property": ["Our DFT code, r²SCAN single point with Bader charges (32 atoms, 144 k-points): 1.9 min on 16 vCPUs (Intel Xeon)."]}}